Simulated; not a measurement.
{"formula": "C6H14ClNO5", "space_group": "P2_1", "property": "spin–orbit splittings at the band edges", "method": {"name": "r²SCAN with spin–orbit coupling", "program": "dft", "known_error": "In our tests on 11 semiconductors with no atom heavier than tellurium, r²SCAN's split-off energies were typically 5% under the measured ones (in Carrier and Wei, arXiv:cond-mat/0403409), while its gaps are usually too narrow, and its spin splittings have had only one test against measurement (Sakano et al., arXiv:1205.3005)."}, "notes": ["The bands, and so the gap, were made self-consistent with spin–orbit coupling, with no atom moved.", "Coordinates of k are in the reciprocal axes of the conventional cell.", "The remaining notes are on the crystal's structure and ground state.", "In a crystal of molecules, the gap in r²SCAN+rVV10 was typically 35 to 45% narrower than by G₀W₀ in our tests."], "values": {"r²SCAN_gap_without_the_coupling_eV": 6.27, "r²SCAN_gap_with_the_coupling_eV": 6.27, "valence_top_at": "near k = (0.08, 0.08, −0.42)", "conduction_bottom_at": "zone-boundary point k = (0.5, 0, −0.5)", "valence_spin_splitting_meV": 2, "conduction_spin_splitting_meV": 0, "conduction_spin_splitting_coefficient_α_eV_Å": "under 0.05"}, "structure": {"cell": {"a": 6.947, "b": 9.087, "c": 7.634, "beta": 111.44}, "sites": [["C", "2a", 0.005, 0, 0.4309], ["C", "2a", 0.1009, 0.7715, 0.0743], ["C", "2a", 0.1527, 0.8861, 0.2281], ["C", "2a", 0.2088, 0.9857, 0.598], ["C", "2a", 0.3587, 0.8575, 0.3894], ["C", "2a", 0.3942, 0.9779, 0.5371], ["H", "2a", 0.0476, 0.2988, 0.0351], ["H", "2a", 0.1262, 0.4821, 0.5241], ["H", "2a", 0.1462, 0.6551, 0.7294], ["H", "2a", 0.1045, 0.122, 0.767], ["H", "2a", 0.1586, 0.9934, 0.1642], ["H", "2a", 0.215, 0.5787, 0.1954], ["H", "2a", 0.2206, 0.7727, 0.013], ["H", "2a", 0.2027, 0.8854, 0.6744], ["H", "2a", 0.2539, 0.208, 0.6671], ["H", "2a", 0.3606, 0.1003, 0.8503], ["H", "2a", 0.3505, 0.751, 0.454], ["H", "2a", 0.4109, 0.0828, 0.4735], ["H", "2a", 0.4291, 0.3635, 0.245], ["H", "2a", 0.4698, 0.4418, 0.7389], ["O", "2a", -0.0017, 0.1397, 0.3531], ["O", "2a", 0.0112, 0.3861, 0.6995], ["O", "2a", 0.0804, 0.6271, 0.1388], ["O", "2a", 0.4205, 0.4581, 0.3036], ["O", "2a", 0.4758, 0.3485, 0.6764], ["N", "2a", 0.2332, 0.1113, 0.7275], ["Cl", "2a", 0.4765, 0.6594, 0.8493]], "relaxed_in": "r²SCAN+rVV10", "starting_structure": "a measured one from the Crystallography Open Database"}, "ground_state": {"method": "r²SCAN+rVV10", "program": "dft", "energy_above_hull_meV_per_atom": 180, "magnetic_order": "none"}, "notes_on_the_results": {"notes": ["Without the coupling, neither edge is a threefold level that lies clear of the other bands, so no split-off energy is given.", "Spins at the valence edge: the band's two branches lie 2.0 meV apart. The edge lies 0.140 Å⁻¹ from the zone-boundary point k = (0, 0, 0.5), where time reversal makes them meet, and 4.4 meV higher than the band there. That is more than the splitting, so the edge has been moved by something else, and no linear coefficient describes it.", "Spins at the conduction edge: the band's two branches lie within 1 meV of each other. Near the zone-boundary point k = (0.5, 0, −0.5) they have no splitting that is linear in k, or one with a coefficient under 0.05 eV Å."]}, "run_times": {"this_property": ["r²SCAN single point, 2 runs (54 atoms): 10 s (24 k-points) and 16 s (90 k-points) on 16 vCPUs (AMD EPYC).", "r²SCAN single point with band energies, 3 runs (54 atoms, 24 k-points): from 10 s (bands at 29 k-points) to 32 s (bands at 72 k-points) on 16 vCPUs (AMD EPYC), summing to 65 s.", "r²SCAN+SOC single point with band energies (54 atoms, 24 k-points, with a search for the band edges over many further k-points): 2.1 min on 16 vCPUs (AMD EPYC).", "Together these used 58 vCPU-minutes."]}}